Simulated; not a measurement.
{"step": "cyclo[C(CH3)N(CH3)SiHN(CH3)]* → cyclo[C(CH3)N(CH3)SiN(CH3)]* + H*", "face": "Co(0001)", "about": "Part of a network of reactions for the thermal atomic layer deposition of Co on itself. The slab was cut from the crystal at rev-vdW-DF2's lattice (a = 2.478, c = 4.003 Å), and is 6.0 Å thick, with its lowest 50% of atoms held. It's a magnet in rev-vdW-DF2, with up to 1.7 μB on an atom, and the learned potentials that proposed its structures take no spin. In rev-vdW-DF2's tests of this slab with Cl, CO and an adatom, a finer k-mesh than the energies' moved an energy of adsorption by up to 0.02 eV (1.2%), a wider cell (where the site was the same) by 0.01 eV (0.7%), and more held layers by 0.02 eV (0.9%), where the percentages are of those energies' mean size. r²SCAN+rVV10 makes the clean slab a stronger magnet than rev-vdW-DF2 does (1.80 μB an atom against 1.67), and can stand apart on it: counted from CH₄ and H₂, it puts a C atom 0.67 eV higher, against at most 0.13 on the pure metals without spin.", "method": "Plane-wave PAW DFT in our DFT code. rev-vdW-DF2 made the structures and vibrations, from starts that learned potentials proposed, and r²SCAN+rVV10, optB88-vdW and RPBE are single points on those structures. optB88-vdW is close kin to rev-vdW-DF2, so their agreement shows little, and RPBE has no dispersion, so it binds large fragments too weakly. A star marks what is adsorbed. Each fragment is alone in its cell on a clean face, where a film that grows is crowded and rough. Energies are electronic, with no zero-point energy unless they say so. The slab is Co64, with its lowest 32 atoms held, in a cell of 0.85 nm² by 22.5 Å, with a dipole correction. Its k-mesh is 2×2 shifted for structures and 3×3 shifted for energies, which are extrapolated from a Gaussian smearing of 0.2 eV. Each energy had a search for lower electronic states. rev-vdW-DF2's also tested for a magnet, and the other methods have spin only where it found one. Reactants and products are each at their lowest found, and apart, from runs that aren't among those timed here.", "search": "The learned potential PET-MAD began 36 scans and 80 guesses with the bonds half made, and refined the lowest.", "known_errors": ["Against 9 binding energies of H, O and small molecules on Ru, Rh and Ir, derived from measurements, the mean absolute error was 0.33 eV (29% of the mean size) in rev-vdW-DF2, 0.49 (43%) in r²SCAN+rVV10, 0.33 (29%) in optB88-vdW and 0.29 (25%) in RPBE. In rev-vdW-DF2, all of them were too strong. RPBE's error is mostly that of NH₃ and two alkanes, which it binds too weakly or not at all. In rev-vdW-DF2, 7 differences between them of over 0.2 eV (0.61 on average) were 25% off, and 100% had the right sign. So rev-vdW-DF2 missed our pass mark (0.2 eV and 25%, with differences under 50% off and 85% right in sign). Trends between faces are barely tested. No measured case had a halogen, a precursor or a large ligand, or was on Mo or a compound.", "A random 162 steps were searched again on PET-MAD alone, about three times as hard and from another seed. In rev-vdW-DF2 its top was over 0.1 eV lower (about 14% of a typical barrier) in 24, and that much higher in 11. Only 10 of the lower ones were converged saddles that lead to the products, and those were at most 0.5 eV lower.", "As a test of the program alone, VASP made r²SCAN+rVV10 single points on the same structures for 1099 steps of smaller fragments without spin. Its barriers differed from our DFT code's by a mean 0.004 eV (0.6% of their mean size), and by at most 0.03."], "outcome": "Its barrier is unknown, which doesn't show that the step is slow. The search with the potential found no path from these reactants to these products.", "reaction_energy_eV": {"rev-vdW-DF2": -0.2, "r²SCAN+rVV10": -0.28, "optB88-vdW": -0.14, "RPBE": -0.1, "range": "0.18 eV, 100% of their mean size (0.14 eV without RPBE)", "signs": "agree"}, "run_times": ["a search for a fragment's poses with the learned potential PET-MAD (81 atoms): 640 s on 16 vCPUs (AMD EPYC).", "a search for a step's saddles with the learned potential PET-MAD (81 atoms): 3,105 s on 16 vCPUs (AMD EPYC)."]}